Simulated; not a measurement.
{"formula": "PdAgAu2Sn6", "space_group": "P2_1/c", "property": "orbital make-up of the electronic states", "method": {"name": "r²SCAN, with Löwdin's projections of the states", "program": "our DFT code", "known_error": "In our tests on 61 crystals, our DFT code and VASP agreed within 0.05 eV on a centre and 1 point on a share nine times in ten, but another choice of orbitals often changes a share by 10 to 60% of itself, and typically moves a centre by 0.1 eV, or by 0.3 for an early metal's d and 0.7 for a metal's p."}, "notes": ["Our DFT code projects the states on free atoms' orbitals, made orthogonal by Löwdin's method, and our own script averages over energy, so counts and shares are approximate.", "A shell's centre is the mean energy of the middle 80% of its filled states, over all its element's atoms, and its marks are the means around their 10% and 90% points. Its count includes its share of the bonds, so a formally empty shell has one too.", "Energies are from the Fermi level, and states are counted down to −12 eV, or −17 for Sn 5s and Sn 5p. A shell may have gaps between its marks, so its centre is a mean and needn't be a level. Weight in a distant band can pull a mark far out, and the centre too.", "Densities of states are of both spins, and are converged to about 5%, except beside narrow peaks and in dips. Those at the Fermi level are averaged over about 0.1 eV, so beside a steep edge they take in its tail.", "The rest of the states lies in shells that aren't named, such as most elements' outer s, or in no orbital, as between the atoms. Most metals' empty p shells aren't projected on, so their neighbours' counts and shares take in part of that weight.", "These states are calculated without spin–orbit coupling, which would split Au 5d and Sn 5p.", "The remaining notes are on the crystal's structure and ground state.", "r²SCAN puts grey tin, the reference for Sn, about 0.1 eV per atom too far below white tin, the metal (against the real difference in Mehl et al., arXiv:2010.07168). So a metal's formation energy can be about 0.1 eV too high for each Sn atom, as our fit to measured intermetallics also finds, with a wide scatter. That changes its energy above the hull only where elemental Sn is a competing phase."], "structure": {"cell": {"a": 7.138, "b": 6.543, "c": 12.002, "beta": 124.46}, "sites": [["Pd", "2a", 0, 0, 0], ["Ag", "2d", 0.5, 0, 0.5], ["Au", "4e", 0.2118, 0.2109, 0.7361], ["Sn", "4e", 0.0697, 0.1386, 0.4151], ["Sn", "4e", 0.2492, 0.6156, 0.4016], ["Sn", "4e", 0.3959, 0.5922, 0.7394]], "relaxed_in": "r²SCAN", "starting_structure": "a calculated one from the Alexandria database"}, "values": {"filled_shells": {"Pd 4d": {"electrons_per_atom": 9.3, "centre_eV": -3.6, "lower_mark_eV": -5.3, "upper_mark_eV": -2.2}, "Ag 4d": {"electrons_per_atom": 9.8, "centre_eV": -5.39, "lower_mark_eV": -6.2, "upper_mark_eV": -4.4}, "Au 5d": {"electrons_per_atom": 9.6, "centre_eV": -5.02, "lower_mark_eV": -6.2, "upper_mark_eV": -3.5}, "Sn 5s": {"electrons_per_atom": 1.6, "centre_eV": -7.01, "lower_mark_eV": -9.8, "upper_mark_eV": -1.9}, "Sn 5p": {"electrons_per_atom": 2.5, "centre_eV": -3.27, "lower_mark_eV": -7.5, "upper_mark_eV": -0.6}}, "states_at_the_fermi_level_per_eV_per_atom": 0.39, "mean_states_per_eV_per_atom_in_ranges_from_the_fermi_level": {"−1.5 to 0 eV": 0.43, "−0.3 to 0 eV": 0.37, "0 to 0.3 eV": 0.41, "0 to 1.5 eV": 0.39}, "shares_at_the_fermi_level_percent": {"Sn 5p": 68, "Sn 5s": 12, "Pd 4d": 5, "Au 5d": 4, "Ag 4d": 2, "the rest": 10}, "states_at_the_fermi_level_per_eV_per_atom_of_its_element": {"Pd 4d": 0.19, "Ag 4d": 0.064, "Au 5d": 0.087, "Sn 5s": 0.076, "Sn 5p": 0.44}}, "ground_state": {"method": "r²SCAN", "program": "our DFT code", "energy_above_hull_meV_per_atom": 85, "magnetic_order": "none"}, "notes_on_the_results": {"notes": ["Within 1.5 eV of the Fermi level the density of states, per eV and atom and averaged over about 0.1 eV, is highest (0.52) at −1.25 eV. Within 1.5 eV of the Fermi level it is lowest (0.36) at −0.20 eV."]}, "run_times": {"this_property": ["Our DFT code, r²SCAN single point with density of states (20 atoms, 120 k-points, 630-point k-mesh for the density of states): 3.0 min on 16 vCPUs (Intel Xeon)."]}}